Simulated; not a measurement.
{"formula": "NiTiVS4", "space_group": "Cm", "property": "refractive index and optical absorption", "method": {"name": "r²SCAN by independent particles, moved to HSE06's gap, without excitons, local fields, phonons or spin–orbit coupling", "program": "dft", "known_error": "We have no test on magnets, and in our tests on 54 other crystals with direct gaps over 1.2 eV, it missed the refractive index measured below the gap by 3% on average."}, "notes": ["HSE06 can open a false gap in a magnetic chalcogenide, pnictide or intermetallic compound of V, Cr, Fe, Co or Ni that is really a metal, or make a real gap far too wide: in one of our tests three times the measured one.", "The onsets share the error of HSE06's gap. In our tests on 44 magnetic insulators of 3d metals, HSE06 missed the measured gap, mostly an edge of absorption, by 0.7 eV on average, and was usually too wide.", "The remaining notes are on the crystal's structure and ground state.", "r²SCAN's large moments can open a gap in a chalcogenide or pnictide of Fe, Co or Ni that is really a metal, as FeSe is, though a real gap may also be over twice as wide.", "r²SCAN can choose the wrong magnetic order, or give one to a crystal that really has none."], "caution": "Some of these results are doubtful; see the notes after them.", "values": {"refractive_index_at_long_wavelengths": 4.1, "electronic_permittivity": 16.8, "refractive_index_at_589_nm": 3.7, "refractive_index_at_589_nm_by_polarisation": {"at 19° from b": 3.56, "at 21° from c": 3.72, "nearly perpendicular to the bc plane": 3.88}, "birefringence_at_long_wavelengths": 0.494, "birefringence_at_589_nm": 0.323, "abbe_number": null, "onset_of_direct_absorption_at_1_per_μm_eV": 1.06, "onset_above_band_gap_eV": 0.33, "onset_of_direct_absorption_at_10_per_μm_eV": 1.15, "direct_absorption_at_589_nm_per_μm": 35, "efficiency_of_an_ideal_solar_cell_0.5_μm_thick_by_direct_absorption_percent": 18.6}, "structure": {"cell": {"a": 12.567, "b": 3.399, "c": 5.973, "beta": 116.31}, "sites": [["Ni", "2a", 0, 0, 0], ["Ti", "2a", 0.257, 0, 0.286], ["V", "2a", 0.7379, 0, 0.7022], ["S", "2a", 0.1128, 0, 0.4362], ["S", "2a", 0.3665, 0, 0.0151], ["S", "2a", 0.6313, 0, 0.9679], ["S", "2a", 0.884, 0, 0.5468]], "relaxed_in": "r²SCAN", "starting_structure": "a calculated one from the Open Quantum Materials Database"}, "ground_state": {"method": "r²SCAN", "program": "dft", "energy_above_hull_meV_per_atom": 5, "magnetic_order": "antiferromagnetic"}, "notes_on_the_results": {"notes": ["Every transition is moved up by 0.73 eV, which makes the least direct gap 1.06 eV, as in HSE06. The band gap in HSE06 is 0.73 eV, and without phonons nothing is absorbed between the two.", "The transition across r²SCAN's least direct gap is weak: its Kane energy 2|p|²/m is 0.09 eV, as a mean over polarisations. No transition at that point up to 3.0 eV higher has a mean Kane energy of 1 eV. But absorption is strong just above that gap, so the transition across the least direct gap doesn't describe the edge.", "The polarisations' onsets lie close together: their spread, from where one reaches 1 per μm to where all do, is 0.04 eV.", "Up to 8 eV, the mean ε₂, smoothed by 0.1 eV, has peaks of 17 at 1.3 eV, 14 at 2.4 eV and 9.7 at 4.8 eV.", "Light of 589 nm lies above the direct gap, so the index there is the real part of a complex one, which we haven't tested and which can change fast with the wavelength. The mean index doesn't rise from 656 nm to 486, where it is 3.55 and 3.10, so it has no Abbe number.", "Sunlight (AM1.5G) offers 58.7 mA/cm² above the band gap of 0.73 eV, of which a film 500 nm thick on a mirror, with no reflection at its front, absorbs 44.9 by direct transitions. With only the radiative loss of a perfect absorber with that gap, a film's efficiency would be 18.6%. That is as uncertain as the absorption near the edge.", "The shift exceeds the gap that it corrects, so the strength of the absorption near the edge is uncertain. Where that absorption is strong, the index is uncertain too, even at long wavelengths. In a magnet one shift for all transitions is crude, and those within an ion's own shell, which colour many such crystals, are missing. Its magnetic order, with its orbitals, has less symmetry than the given structure, and so adds to any difference between polarisations. Domains, or warmth, would average that part out.", "The remaining notes are on the crystal's structure and ground state.", "In its magnetic order, a distortion shifts atoms by up to 0.01 Å, which is averaged out in the structure that is given."]}, "run_times": {"this_property": ["HSE06 single point with band energies (14 atoms, 36 k-points, bands at 12 k-points, spin-polarised): 62 s on 16 vCPUs (Intel Xeon).", "PBEsol+U single point (14 atoms, 18 k-points, spin-polarised): 9 s on 4 vCPUs (AMD EPYC).", "HSE06 single point (14 atoms, 36 k-points, spin-polarised): 30 s on 16 vCPUs (AMD EPYC).", "r²SCAN single point with independent-particle optics (14 atoms, 432 k-points, 144 bands, k·p interpolation between the k-points, spin-polarised): 2.8 min on 16 vCPUs (AMD EPYC).", "r²SCAN single point with independent-particle optics (14 atoms, 432 k-points, 1 k-point for the optics, 47 empty bands, spin-polarised): 1.8 min on 16 vCPUs (AMD EPYC).", "Together these used 99 vCPU-minutes."]}}